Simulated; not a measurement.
{"formula": "Ta3N5", "space_group": "Cmcm", "property": "a dopant's or impurity's charge states, levels and formation energy", "of": {"defect": "Ce on Ta's site", "site": ["Ta", "4c", 0, 0.1966, 0.25]}, "series": ["Guests on Ta's site in Ta3N5 (Cmcm)", "Ce on Ta's site in different crystals"], "results": {"r²SCAN": {"method": {"name": "r²SCAN supercell at one k-point, searched from several starting structures in PBEsol, corrected for its size, and set against HSE06's band edges, with the energies of the states that are stable or nearly so from a larger supercell of 160 atoms", "program": "VASP 6.6.1 for the supercells and the alignment of the band edges, and our DFT code for the host's permittivities, gap in HSE06 and competing phases, with our own scripts for the search, the relaxations and the size correction", "known_error": "Levels of a 4f shell weren't checked against measurement. In r²SCAN, Eu's lay 1.1 and 2.9 eV nearer the valence band, in two crystals, than an empirical model of spectra puts them. Formation energies were checked only for 8 interstitial 3d metals in Si, and were 0.43 eV (16%) from measured ones on average, and mostly too low.", "formation_energies": "They are VASP's, all shifted by under 0.01 eV, which is our DFT code's difference from it on single points at a charge of −1, each with its own elements. That is because VASP's PAW files here are lighter."}, "values": {"host_band_gap_in_HSE06_eV": 2.27, "stable_charges": null, "transition_levels": [{"charges": "+3/+2", "above_valence_band_eV": 0.74, "below_conduction_band_eV": 1.53}, {"charges": "+2/+1", "above_valence_band_eV": null, "below_conduction_band_eV": null}, {"charges": "+1/-1", "above_valence_band_eV": null, "below_conduction_band_eV": null}], "formation_energy_with_fermi_level_at_valence_band_top_eV": {"+3": 0.21, "+2": 0.95, "+1": null, "-1": 3.33}, "formation_energy_with_fermi_level_in_mid_gap_eV": 2.19, "growth_for_these_energies": {"chemical_potentials_from_elements_at_0_K_eV": {"Ce": -3.13, "Ta": -1.74}, "in_equilibrium_with": ["solid Ta₃N₄ (structure from our own calculations)", "solid CeTa₂N₄ from Alexandria"]}, "unpaired_electrons": {"+3": 0, "+2": 1, "+1": 0, "-1": 0}}, "bader_charges": {"method": "Bader's partition of r²SCAN's density in our DFT code, on VASP's structures and spins, in units of e. They are usually much smaller than formal charges.", "by_the_cell's_charge": {"+3": {"guest": 2.21, "atom_that_it_replaces": 2.73, "nearest_neighbours": [{"element": "N", "count": 6, "mean_charge": -1.57, "in_the_perfect_crystal": -1.63}]}, "+2": {"guest": 2.2, "atom_that_it_replaces": 2.73, "nearest_neighbours": [{"element": "N", "count": 6, "mean_charge": -1.58, "in_the_perfect_crystal": -1.63}]}, "−1": {"guest": 2.14, "atom_that_it_replaces": 2.73, "nearest_neighbours": [{"element": "N", "count": 6, "mean_charge": -1.58, "in_the_perfect_crystal": -1.63}]}}}, "second_code": {"method": "Our DFT code repeated the stable states in r²SCAN as single points on VASP's structures and spins, with its own PAW files and its own energies of the elements. It then searched each for a lower electronic state, with the spin free and the atoms held. The structures, the band edges, any change in a larger supercell and any hydrogen-like estimate are taken from the first calculation, so those aren't checked.", "levels_above_valence_band": {"(+3/+2)": {"VASP_eV": 0.74, "dft_eV": 0.8, "difference_as_percent_of_the_gap": 2.6}}, "formation_energy_from_the_elements_in_mid_gap": {"VASP_eV": 0.81, "dft_eV": 0.81, "difference_as_percent": 0.2}, "search_by_charge": {"+3": "It found no state more than 0.05 eV lower.", "+2": "It found no state more than 0.05 eV lower.", "−1": "It found no state more than 0.05 eV lower."}}}, "HSE06": {"method": {"name": "HSE06 supercell at one k-point, with the atoms relaxed from where r²SCAN left them after a search in PBEsol, and corrected for its size, with r²SCAN's changes of energy in a larger supercell of 160 atoms", "program": "Our DFT code, after the semilocal runs in VASP 6.6.1, with our own scripts for the search, the relaxations and the size correction", "known_error": "Levels of a 4f shell weren't checked against measurement. In r²SCAN, Eu's lay 1.1 and 2.9 eV nearer the valence band, in two crystals, than an empirical model of spectra puts them."}, "values": {"host_band_gap_eV": 2.27, "stable_charges": null, "transition_levels": [{"charges": "+3/+2", "above_valence_band_eV": null, "below_conduction_band_eV": null}, {"charges": "+2/-1", "above_valence_band_eV": null, "below_conduction_band_eV": null}]}}, "DD-RSH-CAM": {"method": {"name": "DD-RSH-CAM supercell at one k-point, with the atoms relaxed from where r²SCAN left them after a search in PBEsol, and corrected for its size, with r²SCAN's changes of energy in a larger supercell of 160 atoms", "program": "Our DFT code, after the semilocal runs in VASP 6.6.1, with our own scripts for the search, the relaxations and the size correction", "known_error": "Levels of a 4f shell weren't checked against measurement. In r²SCAN, Eu's lay 1.1 and 2.9 eV nearer the valence band, in two crystals, than an empirical model of spectra puts them."}, "values": {"host_band_gap_eV": 2.31, "stable_charges": null, "transition_levels": [{"charges": "+3/-1", "above_valence_band_eV": null, "below_conduction_band_eV": null}]}}}, "agreement": "This defect has settled charges or levels only in r²SCAN, so no other functional confirms them.", "formation_energy_from_the_elements_in_mid_gap": {"about": "The guest comes from its element at 0 K, and any atom that it replaces returns to its own, so no compound limits their chemical potentials. The Fermi level is in the middle of HSE06's gap, and each method has its own lowest charge there. The elements have r²SCAN's structures and magnetic orders in each method, but for weak moments and moves worth under 0.05 eV, and any change that r²SCAN found in a larger supercell is added in each. Unless it's noted otherwise, the r²SCAN and rev-vdW-DF2 values are VASP's, shifted by our DFT code's difference from it on single points in r²SCAN. The HSE06 value comes from the same code and supercells as its levels, with no dispersion forces. The rev-vdW-DF2 value comes from single points in VASP on r²SCAN's structures and spins, at each charge within 0.5 eV of the lowest in r²SCAN. HSE06's and rev-vdW-DF2's formation energies haven't been checked against measurements.", "r²SCAN": {"program": "VASP, shifted towards our DFT code", "charge": -1, "energy_eV": 0.81}, "HSE06": {"no_value": "It isn't settled in this method."}, "rev-vdW-DF2": {"program": "VASP, shifted towards our DFT code", "charge": -1, "energy_eV": 0.74}, "agreement": {"on_the_sign": "they agree", "spread_eV": 0.07, "spread_as_percent_of_the_mean_size": 9}}, "explaining_quantities": {"about": "These are for the first supercell, and the charges that came out stable, except those whose energy is only an estimate. Each functional relaxes from the last one's structure, and stops once it's predicted to gain under 8 meV more (16 in r²SCAN, after its first step), so distances may be a few hundredths of an Å off its own minimum, or still the last one's. One k-point can split bonds that should be equal, by as much as 6% for a soft centre in a narrow gap, and so a splitting of that size doesn't show a real distortion. A guest's move off its site may be false too. Orbitals are Kohn–Sham ones at the supercell's one k-point, which misses the band edges, and count from that functional's own valence-band top with no correction for the cell's charge, so they aren't transition levels. The nearest atoms needn't all be bonded.", "host_band_edges_on_r²SCAN's_structure_with_the_mean_potentials_aligned": {"r²SCAN": {"valence_band_top_eV": 0.0, "conduction_band_bottom_eV": 1.58}, "HSE06": {"valence_band_top_eV": -0.42, "conduction_band_bottom_eV": 1.85}}, "host_static_permittivity_in_r²SCAN_principal_values": [33.6, 38.1, 57.0], "r²SCAN": {"moments_and_shares": "within VASP's atomic spheres", "nearest_atoms_of_the_replaced_atom_Å": {"N": [2.04, 2.05, 2.05, 2.06, 2.14, 2.14]}, "by_charge": {"+3": {"is_settled": false, "nearest_atoms_Å": {"N": [2.26, 2.26, 2.3, 2.31, 2.37, 2.38]}, "guest_off_its_site_Å": 0.29, "largest_move_of_a_host_atom_Å": 0.77, "the_cell's_moment_μB": 0, "highest_filled_orbital": {"eV": -0.28, "percent_on_the_guest": 1}, "lowest_empty_orbital": {"eV": 0.82, "percent_on_the_guest": 4}}, "+2": {"is_settled": false, "nearest_atoms_Å": {"N": [2.26, 2.26, 2.28, 2.29, 2.35, 2.36]}, "guest_off_its_site_Å": 0.26, "largest_move_of_a_host_atom_Å": 0.7, "the_cell's_moment_μB": 1, "moment_on_the_guest_μB": 0.0, "highest_filled_orbital": {"eV": 0.1, "percent_on_the_guest": 1}, "lowest_empty_orbital": {"eV": 1.24, "percent_on_the_guest": 13}}, "-1": {"is_settled": false, "no_atom_moved_in_this_functional": true, "nearest_atoms_Å": {"N": [2.16, 2.16, 2.26, 2.27, 2.31, 2.31]}, "guest_off_its_site_Å": 0.07, "largest_move_of_a_host_atom_Å": 0.22, "the_cell's_moment_μB": 0, "highest_filled_orbital": {"eV": -0.22, "percent_on_the_guest": 2}, "lowest_empty_orbital": {"eV": 1.98, "percent_on_the_guest": 75}}}}, "HSE06": {"moments_and_shares": "Hirshfeld's and Voronoi's, in our DFT code", "nearest_atoms_of_the_replaced_atom_Å": {"N": [2.04, 2.05, 2.05, 2.06, 2.14, 2.14]}, "by_charge": {"+3": {"is_settled": false, "nearest_atoms_Å": {"N": [2.25, 2.25, 2.31, 2.31, 2.36, 2.37]}, "guest_off_its_site_Å": 0.27, "largest_move_of_a_host_atom_Å": 0.78, "the_cell's_moment_μB": 0, "highest_filled_orbital": {"eV": -0.3, "percent_on_the_guest": 0}, "lowest_empty_orbital": {"eV": 1.8, "percent_on_the_guest": 2}}, "+2": {"is_settled": false, "nearest_atoms_Å": {"N": [2.25, 2.25, 2.29, 2.3, 2.35, 2.36]}, "guest_off_its_site_Å": 0.25, "largest_move_of_a_host_atom_Å": 0.73, "the_cell's_moment_μB": 1, "moment_on_the_guest_μB": 0.0, "highest_filled_orbital": {"eV": 0.23, "percent_on_the_guest": 0}, "lowest_empty_orbital": {"eV": 2.23, "percent_on_the_guest": 4}}, "-1": {"is_settled": false, "nearest_atoms_Å": {"N": [2.16, 2.16, 2.26, 2.26, 2.3, 2.31]}, "guest_off_its_site_Å": 0.07, "largest_move_of_a_host_atom_Å": 0.22, "the_cell's_moment_μB": 0, "highest_filled_orbital": {"eV": -0.25, "percent_on_the_guest": 1}, "lowest_empty_orbital": {"eV": 2.79, "percent_on_the_guest": 4}}}}, "DD-RSH-CAM": {"moments_and_shares": "Hirshfeld's and Voronoi's, in our DFT code", "nearest_atoms_of_the_replaced_atom_Å": {"N": [2.04, 2.05, 2.05, 2.06, 2.14, 2.14]}, "by_charge": {"+3": {"is_settled": false, "nearest_atoms_Å": {"N": [2.25, 2.25, 2.31, 2.31, 2.37, 2.37]}, "guest_off_its_site_Å": 0.27, "largest_move_of_a_host_atom_Å": 0.78, "the_cell's_moment_μB": 0, "highest_filled_orbital": {"eV": -0.31, "percent_on_the_guest": 0}, "lowest_empty_orbital": {"eV": 1.93, "percent_on_the_guest": 1}}, "-1": {"is_settled": false, "nearest_atoms_Å": {"N": [2.16, 2.16, 2.25, 2.25, 2.3, 2.31]}, "guest_off_its_site_Å": 0.06, "largest_move_of_a_host_atom_Å": 0.21, "the_cell's_moment_μB": 0, "highest_filled_orbital": {"eV": -0.26, "percent_on_the_guest": 1}, "lowest_empty_orbital": {"eV": 2.84, "percent_on_the_guest": 1}}}}}, "structure": {"host": {"relaxed_in": "r²SCAN", "relaxed_by": "our DFT code", "cell": {"a": 3.872, "b": 10.262, "c": 10.298}, "sites": [["Ta", "4c", 0, 0.1966, 0.25], ["Ta", "8f", 0, 0.1334, 0.56], ["N", "4c", 0, 0.763, 0.25], ["N", "8f", 0, 0.047, 0.1187], ["N", "8f", 0, 0.3079, 0.0741]], "starting_structure": "a measured one from the Crystallography Open Database"}, "defect_in_r²SCAN": {"supercell_vectors_Å": [[0.0, -10.262, 0.0], [0.0, 0.0, 10.298], [-9.681, -5.131, 0.0]], "the_16_nearest_atoms_from_the_guest_by_charge_Å": {"+3, not settled": [["N", -1.99, 1.06, -0.01], ["N", 2.0, 1.05, -0.01], ["N", 0.01, -1.44, 1.79], ["N", 0.0, -1.44, -1.81], ["N", 0.0, 1.41, 1.91], ["N", 0.0, 1.4, -1.93], ["Ta", 0.0, -0.1, 3.23], ["Ta", 0.0, -0.1, -3.26], ["Ta", -1.97, 2.04, 1.91], ["Ta", 1.98, 2.03, 1.92], ["Ta", -1.96, 2.04, -1.94], ["Ta", 1.99, 2.03, -1.95], ["Ta", 0.01, -3.34, 1.79], ["Ta", 0.01, -3.34, -1.81], ["Ta", 3.86, 0.28, -0.01], ["Ta", -3.86, 0.28, -0.01]], "+2, not settled": [["N", 2.0, 1.04, -0.01], ["N", -2.0, 1.05, 0.0], ["N", 0.01, -1.47, 1.75], ["N", 0.01, -1.47, -1.75], ["N", 0.0, 1.36, 1.92], ["N", 0.0, 1.36, -1.93], ["Ta", 0.0, -0.24, 3.27], ["Ta", 0.0, -0.24, -3.28], ["Ta", -1.95, 2.0, 1.94], ["Ta", -1.95, 2.0, -1.95], ["Ta", 1.96, 2.0, 1.94], ["Ta", 1.96, 2.0, -1.95], ["Ta", 0.01, -3.36, 1.8], ["Ta", 0.01, -3.36, -1.81], ["Ta", 3.86, 0.26, -0.01], ["Ta", -3.86, 0.27, 0.0]], "-1, not settled": [["N", 0.01, -1.55, -1.51], ["N", 0.02, -1.55, 1.51], ["N", 2.06, 0.93, 0.0], ["N", -2.06, 0.93, 0.0], ["N", 0.0, 1.26, 1.94], ["N", 0.0, 1.26, -1.94], ["Ta", -1.94, 1.82, -1.96], ["Ta", -1.95, 1.82, 1.96], ["Ta", 1.95, 1.82, -1.96], ["Ta", 1.95, 1.82, 1.96], ["Ta", 0.0, -0.62, 3.26], ["Ta", 0.0, -0.62, -3.27], ["N", -1.93, 0.01, -3.36], ["N", -1.93, 0.01, 3.36], ["N", 1.95, 0.0, -3.36], ["N", 1.95, 0.01, 3.36]]}}}, "notes": {"on all the methods": ["Charges from +3 to −2 were calculated, in a supercell of 80 atoms whose images lie 10.3 Å apart. There, at one mean-value k-point, away from Γ, VASP relaxed 82 defect structures with PBEsol, and then, with r²SCAN, the best at each charge that the defect held. A relaxation stops, often at its first step in the second functional, once it is predicted to gain under 4 meV more in the first or 8 meV in the second (16 after its first step), and that gain is counted. One that runs out of steps may have up to 50 meV left. The size correction (after Kumagai and Oba) uses a static permittivity of 34 to 57 by axis. Of the structures in PBEsol, 28 began from random distortions on the reported site, at charges of +3, +2 and −1, and eight of these came to no usable end. Where PBEsol left other forms near the best there, the lowest few were relaxed in r²SCAN too. That stage found no clearly lower state that is counted. Since the first supercell's size can decide between close structures, two more of them, at charges of +3 and +2, were relaxed in r²SCAN in a larger one too. No clearly lower state came of that. Each of two sites of Ta had its own search through the charges. The numbers here are for the site Ta1, on which the defect costs least in PBEsol at a charge of −1.", "The levels on the other site are only for information, and are from r²SCAN's energies in the first supercell, counted from HSE06's valence-band top. On Ta2 it costs 0.30 eV more in mid-gap, and has (+1/−1) at 0.81 eV.", "This Ce has no valence electron left to give once the defect's charge is −1, so at +3 the further holes are on the host's atoms.", "Only the nearest neighbours are listed, so longer bonds may be left out.", "An element's sites are numbered in the order in which the structure lists them.", "Every value leaves out spin–orbit coupling, which in r²SCAN hardly changes the host's gap.", "The host was relaxed with its symmetry kept. On a coarser k-mesh that both codes took, VASP's gap with the supercell's PAW files differs from our DFT code's in HSE06 by −0.074 eV (−3.2%), and in DD-RSH-CAM by −0.147 eV (−6.4%). The conduction-band bottom is set by our DFT code's gap, so depths below it from VASP's cells would change by as much against VASP's own.", "DD-RSH-CAM's share of exact exchange comes from the electronic permittivity in r²SCAN, and wasn't made self-consistent. Fitted to the screening in the random-phase approximation on r²SCAN's bands, its inverse range is 1.43 Å⁻¹.", "The search can still miss a lower structure. In 91 settled defects of a random sample, twelve further random starting structures at each charge that they held lowered the least energy at some Fermi level by over 0.1 eV in 11, in r²SCAN's first supercell. The median of those falls was 0.4 eV (17% of the gap), and the largest 1.9 eV. Counting unstable charges too, 27 of 424 states fell by over 0.1 eV. This record's values include no such further random structures.", "To scale any error here, 0.1 eV is 4.4% of this crystal's gap in HSE06. The tests and other runs of ours that the methods' notes cite mostly used earlier builds of the programs."], "on r²SCAN": ["Aligned by the mean electrostatic potential, HSE06's valence-band top lies 0.42 eV below r²SCAN's, and its conduction-band bottom 0.26 eV above r²SCAN's, whose gap is 1.58 eV with the supercell's settings. Unless it is said below, a deep level stays put while those edges move, so its depth changes by that edge's shift.", "With r²SCAN, VASP also relaxed the states that are stable or nearly so in a larger supercell, of 160 atoms whose images lie 12.9 Å apart, and corrected them likewise. That changed their energies by +0.24 eV at +3, +0.26 eV at +2, −0.42 eV at +1 and −0.06 eV at −1. The results include those changes, while the structures are the first cell's. Any other charge takes the change of the nearest one that was repeated. Counting from the valence-band top, the first cell alone gave (+3/+2) at 0.72 eV; (+2/−1) unsettled at 0.90 eV.", "At a charge of −1, it has 6 N at 2.16 to 2.31 Å, where Ta had 6 N at 2.05 to 2.14 Å. At a charge of +2, with one unpaired electron and 77% of the atoms' spin on two N, it has 6 N at 2.26 to 2.36 Å, where Ta had 6 N at 2.05 to 2.14 Å, and lies 0.3 Å off the site, and 2 N atoms have moved 0.7 Å away from the defect's site, and two N have formed a bond of 1.37 Å. At a charge of +3, it has 6 N at 2.26 to 2.38 Å, where Ta had 6 N at 2.05 to 2.14 Å, and lies 0.3 Å off the site, and 2 N atoms have moved 0.8 Å away from the defect's site, and two N have formed a bond of 1.24 Å.", "By these energies the crystal can't form from N₂ at 1000 K and 1 bar (−1.03 eV for N), so the growth that needs the least of that gas is taken, whether or not it is the best.", "Where Ce has a partly filled d or f shell, its levels are less sure, since r²SCAN misplaces such a shell. Spin–orbit coupling is left out, though it is strong in the f shell of Ce.", "These further numbers aren't settled. A state at a charge of 0 isn't counted, since a carrier might trap itself more deeply. If it is counted, then by r²SCAN's own states, at +3, +2, +1, 0 and −1, (0/−1) lies 2.06 eV inside the valence band, and (+2/−1) lies 0.79 eV above the valence-band top. At a charge of 0 the search for a trapped hole found one that is bound by 0.08 eV, but only 16% of it lies on its leading atom. The distortion that traps the hole costs 0.38 eV, so that its light would peak at 1.81 eV.", "The closed shell at a charge of +1 came out unstable beside a stable open one, from whose structure it may not have been started. So a lower form or spin of it may have been missed, and its energy and levels aren't settled. A charge of 0 may be stable too, since there is only a bound on its energy.", "These numbers aren't settled, and are only for information. The charges that came out stable are +3, +2 and −1. With the Fermi level at the valence-band top, the formation energy came out at 3.13 eV at a charge of +1. Counted from the valence-band top, the runs put the level (+2/−1) at 0.79 eV.", "Its structure at a charge of +1 isn't described here, and may differ by bonds that are broken or made.", "The chemical potentials rest on energies at 0 K in r²SCAN, by our DFT code, of the elements, the host and any competing phases, each relaxed within its symmetry and searched for lower magnetic states in small cells. Those phases were picked from lists of known and predicted crystals by earlier calculations and learned potentials' estimates, so one may have been missed. Unmeasured cells that seem to be only the host with a little of the guest weren't counted.", "The potentials depend on a compound of which our lists have no measured structure. If it isn't really so stable, the defect would usually cost less."], "on HSE06": ["Our DFT code then relaxed the perfect cell and five of the defect's structures in HSE06, on the same lattice. The perfect cell's atoms moved by up to 0.01 Å, which gained 0.03 eV, and the defect's structures were given the same moves beforehand. The valence-band top and the gap of 2.27 eV are HSE06's by our DFT code for the crystal's own cell, whose atoms were relaxed likewise, but on a k-mesh and with its symmetry kept. That hardly changed the gap.", "The study in r²SCAN has these doubts. The closed shell at a charge of +1 came out unstable beside a stable open one, from whose structure it may not have been started. So a lower form or spin of it may have been missed, and its energy and levels aren't settled. A charge of 0 may be stable too, since there is only a bound on its energy. The hybrid started only from its structures, so a level beside a charge of +1 isn't settled here either.", "At each structure's end our DFT code searched for a lower electronic state, with the net spin free. The atoms were held in that search, so it can miss a state that is lower only once they have moved. For the states that count it found none more than 0.03 eV lower.", "With r²SCAN, VASP also relaxed the states that are stable or nearly so in a larger supercell, of 160 atoms whose images lie 12.9 Å apart, and corrected them likewise. That changed their energies by +0.24 eV at +3, +0.26 eV at +2, −0.42 eV at +1 and −0.06 eV at −1. HSE06 wasn't run in that cell, and its energies at those charges are given the same changes. Any other charge takes the change of the nearest one that was repeated.", "As the Fermi level rises through the gap, the defect's charge seems to go from +3 to +2, then −1. (+3/+2) isn't settled, and came out 0.89 eV above the valence-band top and 1.38 eV below the conduction-band bottom. (+2/−1) isn't settled: at a charge of +1, a further electron may well be held like the one before it, but this method can't show by how much. The charge of +2 may not be stable at all, since the state at a charge of 0 may lie lower. The charge of −1 may not be stable at all, since the state at a charge of +1 may lie lower.", "Counting from the valence-band top, the study from r²SCAN's energies, in the same gap, has (+3/+2) at 0.74 eV; (+2/−1) unsettled at 0.79 eV. Not all of that study's levels are settled.", "At a charge of −1, it has 6 N at 2.16 to 2.31 Å, where Ta had 6 N at 2.05 to 2.14 Å. At a charge of +2, with one unpaired electron and 71% of the atoms' spin on two N, it has 6 N at 2.25 to 2.36 Å, where Ta had 6 N at 2.05 to 2.14 Å, and lies 0.3 Å off the site, and 2 N atoms have moved 0.7 Å away from the defect's site, and two N have formed a bond of 1.33 Å. At a charge of +3, it has 6 N at 2.25 to 2.37 Å, where Ta had 6 N at 2.05 to 2.14 Å, and lies 0.3 Å off the site, and 2 N atoms have moved 0.8 Å away from the defect's site, and two N have formed a bond of 1.24 Å.", "The defect's own relaxation in HSE06 gained 0.06 eV at +3, 0.07 eV at +2, 0.03 eV at +1 and 0.01 eV at −1.", "Where Ce has a partly filled d or f shell, its levels are less sure, since its starting structures and spins come from semilocal functionals, and a hybrid too can misplace such a shell. Spin–orbit coupling is left out, though it is strong in the f shell of Ce.", "These further numbers aren't settled. A state at a charge of 0 isn't counted, since a carrier is held only weakly or loosely, and a distortion that wasn't calculated might trap it. If it is counted, then by HSE06's own states, at +3, +2, +1, 0 and −1, (0/−1) lies 1.91 eV inside the valence band, (+2/−1) lies 0.91 eV above the valence-band top, (+2/+1) lies 0.09 eV inside the conduction band and the uncounted state at a charge of 0 misses being stable by 2.82 eV.", "The search can miss holes that are trapped on separate anions, and the hybrid was given a further start for them only where its notes say so, on one choice of atoms. So a state with several holes may lie lower than any here, by some tenths of an eV or more, which would move or add levels on the valence band's side."], "on DD-RSH-CAM": ["Our DFT code then relaxed the perfect cell and five of the defect's structures in DD-RSH-CAM, on the same lattice. The perfect cell's atoms moved by up to 0.01 Å, which gained 0.04 eV, and the defect's structures were given the same moves beforehand. The valence-band top and the gap of 2.31 eV are DD-RSH-CAM's by our DFT code for the crystal's own cell, whose atoms were relaxed likewise, but on a k-mesh and with its symmetry kept. That widened the gap by 0.01 eV. DD-RSH-CAM's share of exact exchange falls from 100% at short range to 11% at long range, which is the inverse of the crystal's electronic permittivity, and is half way between at 0.3 Å. Where a band edge is made of d levels whose shell isn't full, DD-RSH-CAM's gap can be far too wide: by 1 to 3 eV in the monoxides from MnO to NiO (Liu et al., 2020, J. Phys.: Condens. Matter 32, 015502). In our tests it is 0.7 eV too wide in TiO₂, whose shell is empty, and in LiCoO₂, whose cobalt has no moment, it is 6.5 eV where HSE06 gives 4.2.", "The study in r²SCAN has these doubts. The closed shell at a charge of +1 came out unstable beside a stable open one, from whose structure it may not have been started. So a lower form or spin of it may have been missed, and its energy and levels aren't settled. A charge of 0 may be stable too, since there is only a bound on its energy. The hybrid started only from its structures, so a level beside a charge of +1 isn't settled here either.", "At each structure's end our DFT code searched for a lower electronic state, with the net spin free. The atoms were held in that search, so it can miss a state that is lower only once they have moved. For the states that count it found none more than 0.03 eV lower.", "With r²SCAN, VASP also relaxed the states that are stable or nearly so in a larger supercell, of 160 atoms whose images lie 12.9 Å apart, and corrected them likewise. That changed their energies by +0.24 eV at +3, +0.26 eV at +2, −0.42 eV at +1 and −0.06 eV at −1. DD-RSH-CAM wasn't run in that cell, and its energies at those charges are given the same changes. Any other charge takes the change of the nearest one that was repeated.", "As the Fermi level rises through the gap, the defect's charge seems to go from +3 to −1. (+3/−1) isn't settled: at a charge of +1, a further electron may well be held like the one before it, but this method can't show by how much. The charge of +3 may not be stable at all, since the state at a charge of 0 may lie lower. The charge of −1 may not be stable at all, since the state at a charge of +1 may lie lower.", "Counting from the valence-band top, the study from r²SCAN's energies, in HSE06's gap of 2.3 eV, has (+3/+2) at 0.74 eV; (+2/−1) unsettled at 0.79 eV. That puts (+3/+2) 1.53 eV below HSE06's conduction-band bottom. Not all of that study's levels are settled.", "At a charge of −1, it has 6 N at 2.16 to 2.31 Å, where Ta had 6 N at 2.05 to 2.14 Å. At a charge of +3, it has 6 N at 2.25 to 2.37 Å, where Ta had 6 N at 2.05 to 2.14 Å, and lies 0.3 Å off the site, and 2 N atoms have moved 0.8 Å away from the defect's site, and two N have formed a bond of 1.23 Å.", "The defect's own relaxation in DD-RSH-CAM gained 0.08 eV at +3, 0.09 eV at +2, 0.04 eV at +1 and 0.01 eV at −1.", "Where Ce has a partly filled d or f shell, its levels are less sure, since its starting structures and spins come from semilocal functionals, and a hybrid too can misplace such a shell. Spin–orbit coupling is left out, though it is strong in the f shell of Ce.", "These further numbers aren't settled. A state at a charge of 0 isn't counted, since a carrier is held only weakly or loosely, and a distortion that wasn't calculated might trap it. If it is counted, then by DD-RSH-CAM's own states, at +3, +2, +1, 0 and −1, (0/−1) lies 2.02 eV inside the valence band, (+3/−1) lies 1.00 eV above the valence-band top, (+2/+1) lies 0.14 eV inside the conduction band and the uncounted state at a charge of 0 misses being stable by 3.02 eV. The energy of an electron in a wide orbital depends on the cell. At its one k-point, the perfect crystal's lowest empty level lies 0.55 eV above the conduction-band bottom, and the electron gains up to 0.19 eV by exchange with itself."]}, "run_times": ["HSE06 single point, with a search for lower states, in our DFT code (80 atoms): 618 s on 8 vCPUs (AMD EPYC).", "HSE06 relaxation, with a search for lower states, in our DFT code, 6 runs (80 atoms): 414 to 4,302 s each on 8 vCPUs (AMD EPYC, Intel Xeon).", "HSE06 band edges of the host in our DFT code (16 atoms): 33 s on 16 vCPUs (AMD EPYC).", "HSE06 relaxation of the host's own cell in our DFT code (16 atoms): 104 s on 8 vCPUs (AMD EPYC).", "HSE06 band edges of the host in our DFT code (16 atoms): 78 s on 8 vCPUs (AMD EPYC).", "DD-RSH-CAM single point, with a search for lower states, in our DFT code (80 atoms): 937 s on 8 vCPUs (AMD EPYC).", "DD-RSH-CAM relaxation, with a search for lower states, in our DFT code, 6 runs (80 atoms): 778 to 8,237 s each on 8 vCPUs (AMD EPYC, Intel Xeon).", "DD-RSH-CAM band edges of the host in our DFT code (16 atoms): 43 s on 16 vCPUs (AMD EPYC).", "DD-RSH-CAM relaxation of the host's own cell in our DFT code (16 atoms): 138 s on 8 vCPUs (AMD EPYC).", "DD-RSH-CAM band edges of the host in our DFT code (16 atoms): 245 s on 8 vCPUs (Intel Xeon).", "HSE06 single point of a reference in our DFT code, 2 runs (1 atoms): 34 to 41 s each on 8 vCPUs (AMD EPYC).", "r²SCAN single point, with a search for lower states, in our DFT code, 4 runs (80 atoms): 58 to 354 s each on 8 vCPUs (AMD EPYC, Intel Xeon).", "r²SCAN single point of a reference in our DFT code, 2 runs (1 atoms): 5 to 9 s each on 8 vCPUs (AMD EPYC)."]}